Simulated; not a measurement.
{"formula": "MnH2Te2", "space_group": "C2/m", "property": "Bader charges", "method": {"name": "r²SCAN+rVV10, with Bader's analysis of the density", "program": "our DFT code", "known_error": "In our tests on over 100 crystals, our DFT code's and VASP's mean charges of an element differed by 0.01 e in the median, and by about 0.3 e at most, in perchlorates, where our DFT code's match a calculation with all the electrons."}, "notes": ["A Bader charge is not an oxidation state: in a salt it's usually smaller, and in an alloy it also counts how the atoms share the space.", "Our own script averages the atoms' charges, and gives any maximum of the density on a bond between two like atoms of a non-metal or metalloid to those atoms.", "Electrons between the atoms, as in an electride, count as an atom's unless the density has a maximum there.", "The values leave out spin–orbit coupling.", "The remaining notes are on the crystal's structure and ground state.", "r²SCAN+rVV10 can give a metal moments that are too large, or that the real one lacks, and can choose the wrong order."], "caution": "The crystal's structure or ground state is in some doubt; see the notes after the results.", "values": {"mean_charges_e": {"Mn": 0.86, "H": -0.01, "Te": -0.42}, "mean_basin_volumes_Å3": {"Mn": 12.0, "H": 10.1, "Te": 38.3}}, "structure": {"cell": {"a": 6.543, "b": 3.801, "c": 9.179, "beta": 90.88}, "sites": [["Mn", "2a", 0, 0, 0], ["H", "4i", 0.0433, 0, 0.5269], ["Te", "4i", 0.331, 0, 0.8284]], "relaxed_in": "r²SCAN+rVV10", "starting_structure": "a calculated one from the Alexandria database"}, "ground_state": {"method": "r²SCAN+rVV10", "program": "our DFT code", "energy_above_hull_meV_per_atom": 42, "magnetic_order": "ferromagnetic", "kind_of_order_is_decided_in_this_method": false}, "notes_on_the_results": {"notes": ["The basins leave out 5% of the cell, where the density is under 0.001 electrons per bohr³.", "The remaining notes are on the crystal's structure and ground state.", "The magnetic order is undecided, since the lowest states are too close to rank with confidence."]}, "run_times": {"this_property": ["Our DFT code, r²SCAN+rVV10 single point with Bader charges (5 atoms, 800 k-points, spin-polarised): 20 s on 16 vCPUs (AMD EPYC)."]}}